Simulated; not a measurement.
{"formula": "Mg2RhIrO6", "space_group": "R3", "property": "Mössbauer parameters", "of": {"nucleus": "193Ir"}, "method": {"name": "r²SCAN", "program": "dft", "known_error": "These runs use the DFT code's usual PAW data, as the ground state did."}, "notes": ["The hyperfine field rests on the calculated magnetic order, leaves out its orbital and dipolar parts, which can be as large, and isn't given as a value. It has hardly been tested at this nucleus, and may be several times off.", "Spin–orbit coupling is left out, which can move the gradients at and beside Ir. In our tests it moved some heavy elements' by next to nothing, and Bi's in Bi₂Se₃ by over half.", "The gradients are those of the magnetic state, whose order, uneven filling of the orbitals or slight distortion can give a site a gradient or an asymmetry that the structure's symmetry forbids.", "The gradient at Ir depends on how its open d shell is filled, which spin–orbit coupling, left out here, can change. In our tests on four salts of Fe with nearly degenerate d orbitals, the splittings were mostly 1.6 to 3 times too large.", "The remaining notes are on the crystal's structure and ground state.", "Without a U, r²SCAN can turn an insulating oxide or halide with moments into a metal.", "The magnetic orders were compared without spin–orbit coupling, which is strong on Ir, and can change which is lowest.", "r²SCAN can give a metal moments that are too large, or that the real one lacks, and can choose the wrong order."], "caution": "The crystal's structure or ground state is in some doubt; see the notes after the results.", "values": {"sites": {"Ir": {"isomer_shift_mm_per_s": -0.55, "quadrupole_splitting_mm_per_s": 2.25, "Vzz_1e21_V_per_m2": 14.6, "asymmetry": 0, "Vzz_axis": "along c", "contact_hyperfine_field_T": null}}}, "structure": {"cell": {"a": 5.107, "c": 13.732}, "sites": [["Mg", "3a", 0, 0, 0], ["Mg", "3a", 0, 0, 0.4987], ["Rh", "3a", 0, 0, 0.2007], ["Ir", "3a", 0, 0, 0.7003], ["O", "9b", 0.0314, 0.3464, 0.7744], ["O", "9b", 0.0361, 0.679, 0.2759]], "relaxed_in": "r²SCAN", "starting_structure": "a calculated one from the Alexandria database"}, "ground_state": {"method": "r²SCAN", "program": "dft", "energy_above_hull_meV_per_atom": 90, "magnetic_order": "ferromagnetic"}, "notes_on_the_results": {"notes": ["The parameters are for atoms at rest. Velocities are for the γ ray of 73 keV. The splitting has the sign of eQVzz, for the ground level's tabulated quadrupole moment Q of +751 mb (Stone, IAEA, INDC(NDS)-0833, 2021).", "At Ir the calculation gives a contact hyperfine field of −44.3 T, counted as positive along the crystal's net spin moment.", "By Löwdin's projections in the DFT code, Ir's d orbitals hold 6.89 electrons, and dxy + dx²−y² − (dxz + dyz)/2 − dz² is +0.19, with z along the axis of Vzz. These counts move charge from anions to cations, so they compare only between sites with like neighbours, and to about 0.03 electron. A positive imbalance makes Vzz more positive, but uneven p orbitals, which aren't counted, often outweigh it.", "The isomer shift is against Ir metal, from the density at the nucleus by a straight line that is fitted to the measured shifts of 7 sites. So few sites make the known error itself unsure, and five of them are complex ions, which we calculated in salts of our own choice.", "The remaining notes are on the crystal's structure and ground state.", "The Rh and Ir ions lie on a symmetry axis and, by a rough count from the net moment, may have their d level partly filled, and no run started from a Jahn–Teller distortion that alternates from ion to ion. So r²SCAN could have missed a gap that needs such a distortion, or an order of the orbitals or charges.", "Spin–orbit coupling takes the ground state's density of states at the Fermi level from 0.29 to 0.16 per eV per atom."]}, "run_times": {"this_property": ["r²SCAN single point with electric field gradients (10 atoms, 16×16×16 k-mesh, spin-polarised): 2.2 min on 16 vCPUs (Intel Xeon).", "r²SCAN single point with electric field gradients on a coarser k-mesh as a check (10 atoms, 2,000 k-points, spin-polarised): 91 s on 16 vCPUs (Intel Xeon).", "r²SCAN single point (10 atoms, 1,024 k-points, spin-polarised): 41 s on 16 vCPUs (AMD EPYC).", "Together these used 71 vCPU-minutes."]}}